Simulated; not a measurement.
{"material": "amorphous Ge₄₀Si₂₈Se₃₂", "family": "selector and phase-change alloys", "design": {"base": "Se", "second": "Si", "second_percent": 28, "third": "Ge", "third_percent": 40, "fourth": null, "fourth_percent": 0}, "nominal_atomic_percent": {"Ge": 40.0, "Se": 32.0, "Si": 28.0}, "method": "One cell of this glass, which learned potentials quenched from the melt and DFT then relaxed. One cell's values scatter about the glass's. The melts were cooled under a load, which was chosen to bring six trial glasses near their measured densities. So fast a quench leaves more disorder than a real glass has, and the composition may really crystallise or unmix. VASP then calculated the cells in r²SCAN+rVV10 at one k-point, without spin. A cell counts as relaxed if no force is over 0.15 eV/Å. A learned potential proposes how the ions follow a strain or a field, and directions in which it slides are pinned. That can leave one cell's modulus a fifth too high. The moduli are Voigt's averages, an upper bound. Neighbours are counted within 0.4 Å of the sum of their covalent radii but not across four-membered rings, and their means are over the atoms. The mean bond length averages each kind of bond's median. The formation energy is from the elements' crystals and molecules, whose runs had their own cutoff and k-meshes, with no correction. The electrons' responses are plain r²SCAN's. The spectrum is of independent electrons on a finer mesh, with the empty bands raised by HSE06's shift. Tauc's line is fitted where α is 100,000 to 400,000 per cm. The index is at 1550 nm, from that spectrum alone. The index leaves out the defects' absorption, below the Tauc gap or under 0.25 eV in r²SCAN. A nearly gapless cell's index can be a fifth from the others'.", "check_against_measurements": {"summary": "Against measurements on chalcogenide films and glasses, this method's mean error, and its root-mean-square error in a change, were: density 3% low and 4% (32 cases, and 1 with no value); Young's modulus 14% low and 20% (32 cases); index 7% high and 11% (18 cases); dielectric constant κ 4% high and 24% (8 cases, and 2 with no value); Tauc gap 22% low and 29% (27 cases). Over amorphous materials of all sorts, they were 1% high and 2% for 50 bond lengths, and 1% high and 13% for 53 coordination numbers. Between like materials the Tauc gap did no better than predicting no change. There were too few cases to judge dielectric constant κ. No formation energy or thermal conductivity was compared.", "properties": {"density": {"bar": "met", "least_change_taken_as_resolved": "10%"}, "Young's modulus": {"bar": "missed, with an error in a change of 20%, against a bar of 13% and 44% for predicting no change", "least_change_taken_as_resolved": "22%"}, "refractive index": {"bar": "missed, with an error in a change of 11%, against a bar of 3.5% and 22% for predicting no change", "least_change_taken_as_resolved": "13%"}, "mean bond length": {"bar": "missed, with an error in a change of 2.7% among films, against a bar of 2% and 22% for predicting no change", "least_change_taken_as_resolved": "4%"}, "mean coordination number": {"bar": "missed, with an error in a change of 13% (15% among films), against a bar of 10% and 69% for predicting no change", "least_change_taken_as_resolved": "17%"}}, "failed": {"Tauc gap, between like materials": "an error in a change of 29%, against a bar of 9% and 24% for predicting no change"}}, "atoms_in_the_cell": {"Ge": 40, "Se": 32, "Si": 28}, "density_g_per_cm3": 4.304, "youngs_modulus_gpa": 61.624, "mean_coordination": 3.34, "mean_bond_length_angstrom": 2.42, "formation_energy_ev_per_atom": -0.023, "static_dielectric_constant": 15.537, "refractive_index": 3.779, "tauc_gap_ev": 0.942, "bulk_modulus_gpa": 39.752, "shear_modulus_gpa": 24.816, "electronic_dielectric_constant": 12.097, "hse06_gap_between_levels_at_gamma_ev": 0.914, "failures": [], "structure_from_the_learned_potential": {"cubic_cell_side_angstrom": 13.424, "positions_angstrom": {"Ge": [[3.671, 0.227, 8.776], [10.829, 9.155, 11.89], [3.252, 9.837, 9.368], [10.99, 5.993, 1.13], [5.183, 3.229, 2.491], [8.688, 10.411, 12.28], [6.784, 5.127, 2.048], [1.677, 3.248, 7.735], [3.896, 3.989, 4.399], [11.69, 2.58, 0.125], [2.842, 2.309, 5.72], [5.036, 8.84, 3.448], [3.938, 12.159, 4.737], [4.761, 10.652, 11.286], [9.411, 3.36, 4.243], [12.94, 4.308, 1.256], [0.92, 9.688, 12.612], [7.005, 7.742, 10.205], [4.328, 0.505, 6.404], [5.045, 10.126, 5.563], [1.427, 12.016, 4.888], [9.423, 12.821, 12.682], [6.2, 5.601, 13.149], [1.229, 1.988, 11.63], [6.214, 0.214, 8.913], [5.437, 3.314, 12.337], [1.005, 8.978, 10.236], [7.033, 10.175, 10.491], [10.468, 0.163, 6.407], [1.689, 3.804, 13.307], [10.483, 9.764, 8.407], [0.825, 6.534, 10.442], [0.623, 5.578, 8.057], [2.177, 6.073, 12.504], [2.422, 11.051, 0.662], [12.692, 9.756, 2.343], [8.307, 6.747, 4.778], [4.335, 7.192, 12.761], [3.72, 2.513, 0.59], [3.59, 13.327, 0.606]], "Se": [[8.242, 8.424, 6.666], [11.347, 11.641, 3.08], [1.432, 1.141, 4.036], [9.37, 2.329, 7.282], [4.703, 3.502, 10.021], [11.482, 5.357, 8.711], [8.85, 0.565, 1.27], [4.726, 13.003, 11.91], [6.8, 11.758, 1.81], [3.276, 6.888, 6.574], [10.747, 4.97, 5.584], [0.78, 7.525, 0.379], [8.365, 4.269, 10.376], [9.509, 8.596, 3.452], [2.62, 8.616, 3.389], [12.778, 0.515, 0.723], [7.821, 8.73, 0.446], [11.743, 10.154, 6.293], [6.488, 1.368, 6.787], [11.143, 1.924, 10.206], [2.323, 5.328, 3.237], [12.907, 12.25, 10.716], [4.671, 7.178, 10.391], [0.045, 7.241, 6.338], [8.388, 11.744, 4.918], [9.705, 12.129, 8.727], [6.298, 1.326, 3.361], [12.823, 0.045, 7.277], [11.175, 1.63, 3.837], [6.562, 5.264, 7.22], [2.21, 11.807, 8.478], [8.09, 0.657, 10.936]], "Si": [[4.464, 8.668, 7.423], [4.212, 9.579, 13.342], [11.573, 7.64, 2.894], [9.174, 4.473, 1.996], [8.131, 6.164, 11.694], [7.478, 11.548, 8.568], [7.199, 10.546, 6.441], [12.584, 3.182, 11.423], [6.522, 7.464, 7.909], [1.535, 10.569, 2.842], [10.454, 6.754, 12.251], [10.277, 10.499, 4.665], [5.959, 9.727, 1.394], [12.262, 10.096, 10.061], [5.012, 5.733, 5.573], [12.101, 5.499, 10.981], [0.206, 4.499, 3.55], [13.054, 2.534, 4.737], [13.056, 2.262, 7.074], [11.239, 3.037, 8.27], [5.026, 12.957, 2.634], [11.846, 12.42, 12.749], [12.208, 10.226, 0.061], [12.4, 6.181, 4.603], [9.288, 2.668, 0.439], [6.089, 6.758, 3.758], [2.756, 2.325, 9.731], [7.798, 2.696, 11.981]]}}, "structure_relaxed_by_dft": {"cubic_cell_side_angstrom": 13.387, "positions_angstrom": {"Ge": [[3.652, 0.241, 8.868], [10.804, 9.093, 11.749], [3.23, 9.79, 9.36], [11.033, 5.995, 1.115], [5.314, 3.188, 2.477], [8.649, 10.352, 12.176], [6.813, 5.154, 2.059], [1.717, 3.26, 7.724], [3.974, 3.926, 4.356], [11.693, 2.567, 0.125], [2.878, 2.304, 5.714], [4.994, 8.825, 3.423], [3.91, 12.135, 4.737], [4.696, 10.621, 11.267], [9.35, 3.425, 4.208], [12.917, 4.255, 1.336], [0.92, 9.708, 12.619], [6.933, 7.698, 10.177], [4.323, 0.476, 6.45], [4.958, 10.073, 5.559], [1.388, 11.998, 4.939], [9.312, 12.775, 12.575], [6.175, 5.648, 13.135], [1.275, 1.906, 11.666], [6.2, 0.077, 8.931], [5.405, 3.354, 12.314], [1.031, 8.954, 10.27], [6.945, 10.114, 10.46], [10.45, 0.233, 6.18], [1.687, 3.745, 13.333], [10.524, 9.603, 8.355], [0.881, 6.514, 10.441], [0.692, 5.58, 8.047], [2.156, 6.012, 12.524], [2.427, 11.043, 0.71], [12.62, 9.778, 2.32], [8.292, 6.681, 4.844], [4.273, 7.191, 12.752], [3.769, 2.535, 0.631], [3.615, 13.311, 0.619]], "Se": [[8.221, 8.412, 6.672], [11.134, 11.609, 2.981], [1.445, 1.159, 4.005], [9.382, 2.315, 7.231], [4.732, 3.515, 9.989], [11.51, 5.344, 8.698], [8.688, 0.65, 1.143], [4.656, 12.997, 11.807], [6.769, 11.777, 1.673], [3.253, 6.814, 6.537], [10.774, 4.98, 5.568], [0.712, 7.492, 0.364], [8.239, 4.336, 10.273], [9.491, 8.464, 3.453], [2.546, 8.583, 3.379], [12.645, 0.437, 0.776], [7.887, 8.738, 0.492], [11.71, 10.136, 6.205], [6.458, 1.403, 6.93], [11.107, 1.938, 10.19], [2.395, 5.233, 3.13], [12.867, 12.251, 10.663], [4.571, 7.138, 10.379], [0.009, 7.301, 6.425], [8.237, 11.611, 4.805], [9.696, 11.949, 8.762], [6.35, 1.296, 3.479], [12.734, 0.049, 7.17], [11.151, 1.664, 3.84], [6.509, 5.221, 7.237], [2.149, 11.806, 8.578], [8.072, 0.757, 10.741]], "Si": [[4.403, 8.616, 7.401], [4.201, 9.567, 13.344], [11.598, 7.632, 2.893], [9.207, 4.482, 1.955], [8.11, 6.18, 11.678], [7.487, 11.428, 8.553], [7.126, 10.493, 6.418], [12.626, 3.134, 11.384], [6.472, 7.428, 7.873], [1.512, 10.58, 2.878], [10.466, 6.719, 12.211], [10.18, 10.42, 4.615], [5.983, 9.712, 1.384], [12.266, 10.073, 9.973], [5.018, 5.714, 5.537], [12.113, 5.441, 10.972], [0.278, 4.521, 3.603], [13.05, 2.553, 4.746], [13.055, 2.26, 7.064], [11.236, 3.027, 8.246], [5.042, 12.949, 2.656], [11.757, 12.389, 12.653], [12.113, 10.185, 0.025], [12.442, 6.22, 4.62], [9.277, 2.728, 0.339], [6.113, 6.779, 3.757], [2.745, 2.389, 9.768], [7.756, 2.748, 11.89]]}}, "run_times": ["melt and quench on a learned NEP in LAMMPS, and an anneal on PET-MAD-S 1.6, 6 runs (100 atoms): 973 to 1,011 s each on 4 vCPUs (Intel Xeon).", "r²SCAN+rVV10 relaxation in VASP, 6 runs (100 atoms): 304 to 685 s each on 16 vCPUs (AMD EPYC, Intel Xeon).", "r²SCAN response to a field in VASP, 4 runs (100 atoms): 1,346 to 2,437 s each on 16 vCPUs (AMD EPYC, Intel Xeon).", "r²SCAN+rVV10 force constants in VASP, 4 runs (100 atoms): 460 to 1,010 s each on 16 vCPUs (AMD EPYC, Intel Xeon).", "r²SCAN+rVV10 elastic constants in VASP, 6 runs (100 atoms): 604 to 1,267 s each on 16 vCPUs (AMD EPYC).", "HSE06 levels in VASP, 4 runs (100 atoms): 100 to 171 s each on 16 vCPUs (AMD EPYC, Intel Xeon).", "r²SCAN optical spectrum in VASP, 4 runs (100 atoms): 321 to 481 s each on 16 vCPUs (AMD EPYC, Intel Xeon)."]}